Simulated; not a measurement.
{"formula": "Ag2SbF8", "space_group": "C2/m", "property": "relaxed structure and formation energy", "method": {"name": "r²SCAN+rVV10", "program": "dft", "known_error": "On layered crystals in our tests, it missed measured formation enthalpies by 0.08 eV per atom and volumes by 1.9% on average; but in 131 F-rich crystals, r²SCAN+rVV10, mostly without a U, made every volume smaller than the measured one, by 6% on average. Its competing phases and elements may have used one too. Put on one zero, their energies agreed within 0.13 meV per atom in nine of ten, but about one magnetic run in fifty ended in another state."}, "notes": ["A learned potential took the relaxation's first steps, and DFT finished it. No distortion of lower symmetry was looked for, except any that an order of spins or orbitals brings, so the crystal may be unstable against one.", "The values with spin–orbit coupling rest on a further run, with no atom moved and the spins started along c. All the others leave it out.", "The hull is built from a list of measured and predicted phases of these elements, in the same method. Most of those were relaxed by a learned potential and then loosely by DFT, which in a few left the potential's cell as it was.", "In our tests the cohesive energies of 22 transition metals missed by 0.4 eV per atom on average, and a compound carries its elements' errors in proportion.", "The states at the Fermi level are averaged over about 0.1 eV.", "A label such as F1 counts that element's sites, in the structure's order.", "The formation energy is relative to fcc Ag, rhombohedral Sb and F₂ molecules.", "Our list of phases has no other structure of this formula, so none was compared.", "Without a U, r²SCAN+rVV10 can turn an insulating oxide or halide with moments into a metal.", "r²SCAN+rVV10 can give a metal moments that are too large, or that the real one lacks, and can choose the wrong order."], "caution": "Some of these results are doubtful; see the notes after them.", "structure": {"cell": {"a": 9.523, "b": 7.662, "c": 4.438, "beta": 106}, "sites": [["Ag", "4i", 0.3622, 0, 0.6742], ["Sb", "2a", 0, 0, 0], ["F", "4i", 0.1228, 0, 0.7312], ["F", "4i", 0.3927, 0, 0.1966], ["F", "8j", 0.1213, 0.1766, 0.2379]], "relaxed_in": "r²SCAN+rVV10", "before_relaxation": {"source": "a calculated one from the Alexandria database", "space_group": "C2/m", "cell": {"a": 10.023, "b": 7.956, "c": 4.517, "beta": 95.69}, "sites": [["Ag", "4i", 0.3752, 0, 0.7391], ["Sb", "2a", 0, 0, 0], ["F", "4i", 0.1444, 0, 0.7464], ["F", "4i", 0.3973, 0, 0.2467], ["F", "8j", 0.0934, 0.1732, 0.2321]]}}, "values": {"formation_energy_eV_per_atom": -1.959, "energy_above_hull_meV_per_atom": 43, "cohesive_energy_eV_per_atom": 3.43, "band_gap_eV": 0.0, "states_at_fermi_level_per_eV_per_atom": 0.11, "unenhanced_sommerfeld_coefficient_mJ_per_K2_per_mol_of_atoms": 0.26, "density_g_per_cm3": 5.22, "volume_Å3_per_atom": 14.15, "magnetic_order": "ferromagnetic", "kind_of_order_is_decided_in_this_method": false, "net_moment_μB_per_formula_unit": 1.0, "formation_energy_with_spin_orbit_eV_per_atom": -1.955, "band_gap_with_spin_orbit_eV": 0.0, "states_at_fermi_level_with_spin_orbit_per_eV_per_atom": 0.11, "dimensions_of_bonding": 3, "is_polar": false, "nearest_neighbours_Å": {"Sb–F": 1.89, "Ag–F": 2.22}, "neighbours": {"Ag": "8 F (6 at 2.22 to 2.51 and 2 at 2.90 Å) [distorted AgF₈ triangular dodecahedron]", "Sb": "6 F (2 at 1.89 and 4 at 1.90 Å) [SbF₆ octahedron]", "F1": "1 Sb at 1.89 Å and 1 Ag at 2.36 Å (Sb–F–Ag 148°)", "F2": "3 Ag (1 at 2.22, 1 at 2.25 and 1 at 2.26 Å)", "F3": "1 Sb at 1.90 Å and 2 Ag at 2.51 and 2.90 Å"}, "shortest_distances_of_other_pairs_Å": {"Ag–Ag": 3.33, "Ag–Sb": 3.89}, "lowest_mixture_of_other_formulas": [{"formula": "AgSbF6", "space_group": "Ia-3", "share_of_atoms": 0.727, "formation_energy_eV_per_atom": -2.25, "structure_is_from": "the Materials Project"}, {"formula": "AgF2", "space_group": "Pbca", "share_of_atoms": 0.273, "formation_energy_eV_per_atom": -1.343, "structure_is_from": "the Materials Project"}], "energy_above_that_mixture_meV_per_atom": 43}, "notes_on_the_results": {"notes": ["Another state ties with parallel spins, which are shown by convention.", "Through its 8 F, Ag shares edges with 4 Ag and 1 Sb, and corners with 2 Ag and 3 Sb. Through its 6 F, Sb shares edges with 2 Ag, and corners with 6 Ag.", "The magnetic order is undecided, since the lowest states are too close to rank with confidence.", "Its Fermi level lies about 0.5 eV below a gap of about 1.5 eV, with 1 hole between them for every 11 atoms."]}, "run_times": {"relaxation_and_ground_state": ["The learned potential PET-MAD, first guess at the structure, which DFT may not use (11 atoms): 13 s on 4 vCPUs (AMD EPYC).", "r²SCAN+rVV10 single point, 2 runs (11 atoms): 13 s (147 k-points, light settings) and 14 s (54 k-points, spin-polarised) on 4 vCPUs (AMD EPYC).", "r²SCAN+rVV10 single point, 22 runs (spin-polarised, light settings): from 6 s (11 atoms, 120 k-points) to 17 s (22 atoms, 4×4×4 k-mesh) on 16 vCPUs, summing to 4.1 min.", "r²SCAN+rVV10 relaxation, 4 runs (spin-polarised): from 24 s (11 atoms, 288 k-points, 6 steps) to 53 s (22 atoms, 320 k-points, 3 steps) on 16 vCPUs (AMD EPYC), summing to 2.2 min.", "r²SCAN+rVV10 single point with band energies, 2 runs (11 atoms, 640 k-points, spin-polarised): 14 s (bands at 22 k-points) and 39 s (bands at 386 k-points) on 16 vCPUs (AMD EPYC).", "r²SCAN+rVV10 single point with density of states (11 atoms, 147 k-points, 1,176-point k-mesh for the density of states, spin-polarised): 18 s on 16 vCPUs (AMD EPYC).", "r²SCAN+rVV10+SOC single point with density of states (11 atoms, 147 k-points, 1,176-point k-mesh for the density of states): 5.3 min on 16 vCPUs (Intel Xeon).", "Together these used 3.5 vCPU-hours."]}}